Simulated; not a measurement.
{"material": "amorphous Hf₀.₆Ga₀.₄O₁.₃₁N₀.₃₃ on SiGe₃", "family": "amorphous insulators on silicon, germanium and other cubic channels", "design": {"channel": "SiGe3", "host": "Hf", "guest": "Ga", "share": 0.4, "nitrogen": 0.2}, "what": "one cell of amorphous Hf₀.₆Ga₀.₄O₁.₃₁N₀.₃₃", "formula": "Ga17Hf25N13O56", "method": "Quenched from the melt with the learned potential PET-MAD, which also gave the vibrations, and relaxed with its cell in r²SCAN (our DFT code). The gap with vibrations is from one snapshot, so its difference from the gap at rest is noisy. A gap is at Γ. It passes over one filled level for every 20 anions, and up to as many empty ones that are spread over fewer than ten atoms. The optical permittivity is from r²SCAN in VASP.", "check_against_measurements": {"summary": "This method failed its check, against internal photoemission from one group on 12 channels and photoemission from seven groups on silicon. Between channels, a change in the insulator's conduction edge over the channel's valence edge was 0.68 eV off (root mean square), where 0.5 was allowed and predicting no change gives 0.70. A change of insulator was 0.69 eV off for electrons, against 0.64, and 0.87 for holes, against 0.92. Without silica, both were about twice as far off as predicting no change. Against internal photoemission, the conduction edges of insulators other than silica lay 0.5 eV too low on silicon, on average, and 0.5 eV too high on germanium. Barriers for holes were 0.7 eV too high on average, and Al₂O₃'s and HfO₂'s on silicon 0.9 to 2.3 eV too high. Nine of the alloy channels weren't compared, SiGe among them. The channel's gap, which the barrier for electrons subtracts, is unchecked, as are the density, the permittivity and the bonds.", "properties": {}}, "caveats": ["By our own rule, a cell is partly crystallised if its cations' strongest Bragg peak is over half a perfect crystal's. Glassy ones have 0.15 to 0.4 of it, and some lie between.", "The hybrid's gaps of these glasses can miss those of real films by about 2 eV either way. Silica's is 9.9 eV against a measured 8.9 (Afanas'ev and Stesmans, 2000)."], "quench_ps": 14.7, "partly_crystallised": false, "density_g_cm3": 7.652, "optical_permittivity_zz": 4.246, "gap_ev": {"r2scan": 3.429, "hse06": 4.332, "dielectric_dependent_pbe0": 4.945, "dielectric_dependent_pbe0_with_vibrations": 4.713}, "cations": {"Ga": {"anions_around": 4.235, "median_bond_angstrom": 1.9}, "Hf": {"anions_around": 6.04, "median_bond_angstrom": 2.106}}, "largest_force_left_ev_angstrom": 0.051, "structure_from_learned_potential": {"lattice_angstrom": [[11.309, 0.0, 0.0], [0.0, 11.309, 0.0], [0.0, 0.0, 11.309]], "sites_fractional": [["O", 0.1114, 0.4214, 0.5354], ["O", 0.0355, 0.2167, 0.8639], ["O", 0.0129, 0.1732, 0.3181], ["O", 0.8045, 0.2891, 0.7346], ["Hf", 0.4666, 0.32, 0.5761], ["Hf", 0.9634, 0.7579, 0.4049], ["Ga", 0.7185, 0.7454, 0.5515], ["Hf", 0.4663, 0.6457, 0.4506], ["O", 0.838, 0.4099, 0.97], ["O", 0.8995, 0.7519, 0.8973], ["N", 0.3822, 0.4223, 0.1538], ["Hf", 0.4864, 0.3094, 0.0468], ["O", 0.4376, 0.2973, 0.388], ["O", 0.9935, 0.7403, 0.2326], ["O", 0.5819, 0.498, 0.4902], ["Hf", 0.56, 0.1176, 0.825], ["Ga", 0.7517, 0.9133, 0.3568], ["O", 0.9192, 0.9581, 0.3396], ["O", 0.3522, 0.3821, 0.9347], ["Ga", 0.7828, 0.2561, 0.5714], ["O", 0.1953, 0.0145, 0.453], ["Ga", 0.743, 0.0015, 0.6117], ["O", 0.2253, 0.5703, 0.8839], ["Hf", 0.8015, 0.8861, 0.8215], ["O", 0.226, 0.3356, 0.7612], ["O", 0.7918, 0.9442, 0.994], ["Ga", 0.468, 0.5659, 0.1451], ["O", 0.1364, 0.4863, 0.2223], ["O", 0.0516, 0.8916, 0.0229], ["N", 0.7215, 0.0484, 0.7697], ["O", 0.0294, 0.8867, 0.5221], ["O", 0.9649, 0.9831, 0.799], ["N", 0.8093, 0.1704, 0.1111], ["Ga", 0.3326, 0.3997, 0.306], ["O", 0.9285, 0.5705, 0.3915], ["O", 0.4776, 0.9603, 0.865], ["N", 0.4404, 0.6554, 0.8333], ["O", 0.8368, 0.6537, 0.0833], ["O", 0.4151, 0.1584, 0.9611], ["Hf", 0.2972, 0.1264, 0.3689], ["Hf", 0.9067, 0.8227, 0.0712], ["Hf", 0.3488, 0.479, 0.7833], ["O", 0.6452, 0.7924, 0.8336], ["Hf", 0.591, 0.1983, 0.3415], ["O", 0.5813, 0.6621, 0.0632], ["O", 0.6296, 0.2557, 0.5172], ["O", 0.5454, 0.6192, 0.2829], ["N", 0.7116, 0.0623, 0.3017], ["Hf", 0.3658, 0.9981, 0.0231], ["N", 0.7092, 0.5436, 0.8214], ["Hf", 0.2181, 0.4855, 0.0553], ["Ga", 0.0861, 0.308, 0.2186], ["Hf", 0.2044, 0.2247, 0.9073], ["O", 0.3261, 0.6386, 0.0892], ["O", 0.5216, 0.4286, 0.7157], ["O", 0.3334, 0.4588, 0.6031], ["O", 0.7112, 0.3299, 0.3103], ["Hf", 0.9691, 0.5573, 0.2001], ["Ga", 0.3154, 0.6998, 0.9379], ["O", 0.1647, 0.8257, 0.7464], ["Hf", 0.4852, 0.8103, 0.7481], ["Hf", 0.6972, 0.6856, 0.2029], ["Ga", 0.6026, 0.643, 0.9023], ["O", 0.1578, 0.3113, 0.063], ["N", 0.4734, 0.1775, 0.6886], ["O", 0.2967, 0.2078, 0.5468], ["Hf", 0.7492, 0.4805, 0.41], ["O", 0.2028, 0.0678, 0.9962], ["N", 0.4668, 0.0601, 0.3897], ["O", 0.7818, 0.5839, 0.5762], ["Hf", 0.1295, 0.9445, 0.8751], ["Ga", 0.3402, 0.08, 0.6669], ["O", 0.0386, 0.5534, 0.0285], ["O", 0.3147, 0.0209, 0.2078], ["Ga", 0.4806, 0.9353, 0.4996], ["O", 0.3274, 0.5401, 0.3862], ["O", 0.2824, 0.856, 0.9508], ["O", 0.2206, 0.2777, 0.3087], ["Hf", 0.9283, 0.15, 0.7485], ["Ga", 0.6304, 0.5527, 0.6655], ["Hf", 0.7747, 0.3463, 0.1302], ["Ga", 0.4484, 0.9426, 0.2669], ["Ga", 0.7226, 0.3777, 0.8515], ["Ga", 0.2205, 0.5568, 0.5137], ["O", 0.5566, 0.1849, 0.1614], ["O", 0.938, 0.3762, 0.2031], ["N", 0.3764, 0.9191, 0.6258], ["Hf", 0.9051, 0.5692, 0.9033], ["Ga", 0.17, 0.2925, 0.6154], ["O", 0.8607, 0.3814, 0.5059], ["N", 0.5642, 0.7065, 0.607], ["Hf", 0.1942, 0.8255, 0.5814], ["N", 0.8538, 0.1067, 0.555], ["N", 0.7709, 0.7504, 0.3911], ["O", 0.8102, 0.8436, 0.6446], ["O", 0.9719, 0.5292, 0.75], ["Ga", 0.8725, 0.1195, 0.2565], ["O", 0.6163, 0.2669, 0.9104], ["O", 0.6158, 0.4209, 0.0832], ["O", 0.5192, 0.9421, 0.1201], ["O", 0.0535, 0.1783, 0.6137], ["Hf", 0.0139, 0.0581, 0.47], ["O", 0.4582, 0.8174, 0.3759], ["O", 0.3203, 0.6957, 0.5506], ["Hf", 0.6866, 0.0333, 0.1187], ["Hf", 0.9697, 0.5266, 0.5756], ["O", 0.7757, 0.5299, 0.2393], ["O", 0.2229, 0.081, 0.7777], ["O", 0.6444, 0.9267, 0.5078], ["O", 0.7487, 0.8592, 0.1842], ["N", 0.0881, 0.6681, 0.5267]]}, "structure_after_r2scan": {"lattice_angstrom": [[11.195, 0.163, 0.081], [0.163, 11.355, -0.301], [0.081, -0.301, 11.493]], "sites_fractional": [["O", 0.1149, 0.412, 0.5395], ["O", 0.0224, 0.2189, 0.8663], ["O", 0.9836, 0.1607, 0.3337], ["O", 0.7964, 0.2888, 0.7334], ["Hf", 0.4628, 0.3109, 0.5787], ["Hf", 0.9674, 0.7555, 0.4154], ["Ga", 0.7167, 0.7458, 0.5452], ["Hf", 0.4704, 0.6458, 0.4454], ["O", 0.8331, 0.4089, 0.9622], ["O", 0.8955, 0.7429, 0.8978], ["N", 0.3798, 0.4276, 0.1551], ["Hf", 0.4836, 0.3099, 0.0483], ["O", 0.4281, 0.2976, 0.3906], ["O", 0.9984, 0.7335, 0.2446], ["O", 0.5894, 0.5056, 0.4685], ["Hf", 0.5571, 0.1201, 0.8258], ["Ga", 0.7478, 0.9123, 0.3577], ["O", 0.909, 0.9263, 0.3824], ["O", 0.3769, 0.4068, 0.9338], ["Ga", 0.7812, 0.2566, 0.5712], ["O", 0.184, 0.0417, 0.4279], ["Ga", 0.7404, 0.999, 0.6152], ["O", 0.2257, 0.5777, 0.8823], ["Hf", 0.805, 0.8809, 0.819], ["O", 0.2302, 0.3331, 0.7683], ["O", 0.7936, 0.9379, 0.9941], ["Ga", 0.4764, 0.5624, 0.1375], ["O", 0.1408, 0.4943, 0.2149], ["O", 0.0521, 0.8815, 0.026], ["N", 0.7236, 0.0446, 0.776], ["O", 0.0628, 0.8842, 0.5206], ["O", 0.966, 0.9791, 0.8041], ["N", 0.7943, 0.1752, 0.1062], ["Ga", 0.3323, 0.4033, 0.3032], ["O", 0.9321, 0.5647, 0.3926], ["O", 0.4753, 0.9657, 0.8593], ["N", 0.4424, 0.6607, 0.8311], ["O", 0.8418, 0.6497, 0.0877], ["O", 0.4107, 0.165, 0.96], ["Hf", 0.2959, 0.1382, 0.3619], ["Hf", 0.904, 0.8166, 0.0685], ["Hf", 0.3551, 0.4848, 0.7857], ["O", 0.6449, 0.7961, 0.8277], ["Hf", 0.5862, 0.1996, 0.3389], ["O", 0.5869, 0.6652, 0.0621], ["O", 0.6277, 0.258, 0.5111], ["O", 0.5423, 0.6223, 0.2751], ["N", 0.7124, 0.0618, 0.2999], ["Hf", 0.366, 0.008, 0.0258], ["N", 0.7102, 0.5481, 0.8221], ["Hf", 0.2265, 0.4959, 0.0474], ["Ga", 0.1011, 0.327, 0.1968], ["Hf", 0.191, 0.2198, 0.8971], ["O", 0.3334, 0.6411, 0.0828], ["O", 0.5334, 0.4301, 0.7044], ["O", 0.3331, 0.4508, 0.6102], ["O", 0.7312, 0.3147, 0.3081], ["Hf", 0.9695, 0.5596, 0.1998], ["Ga", 0.317, 0.7063, 0.9389], ["O", 0.1763, 0.8128, 0.7671], ["Hf", 0.4807, 0.8117, 0.7447], ["Hf", 0.6983, 0.6842, 0.2081], ["Ga", 0.6027, 0.6551, 0.9025], ["O", 0.1737, 0.3197, 0.049], ["N", 0.4746, 0.1716, 0.6875], ["O", 0.2972, 0.2044, 0.5508], ["Hf", 0.759, 0.4793, 0.4065], ["O", 0.1971, 0.0726, 0.9963], ["N", 0.4678, 0.061, 0.387], ["O", 0.7843, 0.5842, 0.5755], ["Hf", 0.1275, 0.942, 0.886], ["Ga", 0.3368, 0.0785, 0.6654], ["O", 0.0401, 0.5484, 0.0259], ["O", 0.3162, 0.0282, 0.2042], ["Ga", 0.4757, 0.9398, 0.4942], ["O", 0.328, 0.5389, 0.3941], ["O", 0.2884, 0.8626, 0.9618], ["O", 0.2152, 0.284, 0.2977], ["Hf", 0.9186, 0.1441, 0.7496], ["Ga", 0.6368, 0.5591, 0.6673], ["Hf", 0.7763, 0.3532, 0.1178], ["Ga", 0.4467, 0.9414, 0.2636], ["Ga", 0.7115, 0.3838, 0.8457], ["Ga", 0.2248, 0.5469, 0.5247], ["O", 0.5449, 0.1877, 0.1656], ["O", 0.9452, 0.3714, 0.1914], ["N", 0.3722, 0.9171, 0.62], ["Hf", 0.9066, 0.5617, 0.9023], ["Ga", 0.1656, 0.2877, 0.6238], ["O", 0.8605, 0.377, 0.5073], ["N", 0.5667, 0.7063, 0.6062], ["Hf", 0.1971, 0.8067, 0.6017], ["N", 0.8486, 0.1045, 0.566], ["N", 0.7604, 0.7412, 0.3846], ["O", 0.8156, 0.8408, 0.6387], ["O", 0.971, 0.5188, 0.7484], ["Ga", 0.8432, 0.1679, 0.2644], ["O", 0.6115, 0.2744, 0.9089], ["O", 0.6113, 0.4258, 0.0921], ["O", 0.521, 0.9452, 0.1172], ["O", 0.0491, 0.1755, 0.6222], ["Hf", 0.0084, 0.055, 0.4673], ["O", 0.4549, 0.819, 0.3728], ["O", 0.3294, 0.6842, 0.5641], ["Hf", 0.6889, 0.0299, 0.1203], ["Hf", 0.9707, 0.5207, 0.5769], ["O", 0.778, 0.5232, 0.2357], ["O", 0.2195, 0.0737, 0.7782], ["O", 0.643, 0.9267, 0.5083], ["O", 0.7523, 0.8568, 0.1851], ["N", 0.089, 0.6582, 0.5403]]}, "run_times": ["r²SCAN and HSE06 on the channel's crystal in our DFT code (8 atoms): 227 s on 16 vCPUs (AMD EPYC).", "melt, quench and vibrations of the glass with PET-MAD, 6 runs (111 atoms): 2,566 to 2,817 s each on 4 vCPUs (AMD EPYC).", "r²SCAN relaxation of the glass in our DFT code, 6 runs (111 atoms): 269 to 563 s each on 16 vCPUs (Intel Xeon).", "levels of the glass in our DFT code, once with HSE06 and twice with dielectric-dependent PBE0, 6 runs (111 atoms): 562 to 1,971 s each on 16 vCPUs (AMD EPYC, Intel Xeon).", "melt and quench of the insulator on the channel with PET-MAD, 10 runs (234 atoms): 427 to 1,447 s each on 16 vCPUs (AMD EPYC, Intel Xeon).", "r²SCAN relaxation of the stack in our DFT code, 10 runs (234 atoms): 236 to 748 s each on 16 vCPUs (AMD EPYC, Intel Xeon)."]}